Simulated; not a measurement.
{"formula": "Ba2Au3As", "space_group": "Fmmm", "property": "optical response and colour of a metal", "method": {"name": "r²SCAN", "program": "dft", "known_error": "In our tests on 21 metals, its reflectance near 633 nm missed the measured one by 4 percentage points in the median, but by 19 to 28 in copper, TiN and AuAl₂, and in an earlier test by 38 in VN."}, "notes": ["The spectrum is that of independent particles, without local fields or spin–orbit coupling. The free electrons' damping isn't calculated, but taken as 0.1 eV. The transitions between bands are smeared by 0.1 eV, and their lifetimes, which would smooth peaks and dips, are left out.", "A reflectance is a flat surface's at normal incidence, and the colour is that of its mirror reflection in daylight. They and ε are means over polarisations. The film is free-standing and has that mean ε, and the sunlight is AM1.5G. The sphere is far smaller than the wavelength, and a value for a range is a mean over photon energy.", "r²SCAN puts the filled d bands of Au too high, so any transitions from them begin too low, in a true metal by some tenths of an eV.", "The lowest plasmon is taken as the first energy at which ε₁ rises through zero with an ε₂ under 2, or under 5 if that zero is sharp. The strongest peak of energy loss can lie far higher. Over 8 eV ε₁ often grazes zero, so the plasmon can be many eV wide, and another zero could have counted. Its energy hasn't been tested against measurement."], "structure": {"cell": {"a": 8.751, "b": 9.392, "c": 16.412}, "sites": [["Ba", "8f", 0.25, 0.25, 0.25], ["Ba", "8g", 0.2398, 0, 0], ["Au", "8i", 0, 0, 0.1701], ["Au", "16m", 0, 0.2412, 0.4151], ["As", "8i", 0, 0, 0.3339]], "relaxed_in": "r²SCAN", "starting_structure": "a calculated one from the Alexandria database"}, "values": {"unscreened_plasma_energy_of_free_electrons_eV": 2.77, "least_unscreened_plasma_energy_over_polarisations_eV": 1.13, "polarisation_of_plasmon_and_onset": "along b", "lowest_plasmon_eV": 10.46, "interband_onset_eV": null, "reflectance_percent": {"450 nm": 38, "550 nm": 42, "633 nm": 50, "650 nm": 49}, "permittivity_at_633_nm": {"ε1": 2.6, "ε2": 14}, "interband_ε2": {"0.5 eV": 13, "0.75 eV": 24, "1 eV": 15, "1.25 eV": 16, "1.5 eV": 16, "2 eV": 14, "3 eV": 8.1, "5 eV": 6.6}, "colour_CIELAB": {"L*": 72, "a*": 5, "b*": 7, "C*": 9}, "sunlight_absorbed_by_an_opaque_piece_percent": 55, "daylight_through_a_10_nm_film_percent": 40, "width_of_hyperbolic_range_eV": 0.0, "absorption_of_a_small_sphere_in_water_um2_per_um3": {"400 to 700 nm": 21, "700 to 1350 nm": 5.1}, "mean_interband_ε2_from_800_to_2500_nm": 18}, "ground_state": {"method": "r²SCAN", "program": "dft", "energy_above_hull_meV_per_atom": 38, "magnetic_order": "none"}, "notes_on_the_results": {"notes": ["The free electrons' plasma energy is 2.77 eV (1.1 along a, 3.3 along b and 3.3 along c). The plasmon is given for light polarised along b, where the crystal conducts best. That polarisation's ε₁ first rises through zero at 0.50 eV, but with an ε₂ of 26 that is too damped to count as a plasmon. The lowest zero that is sharp, or has little loss, is the plasmon at 10.46 eV. By axis, the lowest plasmons are: 6.58 eV (a zero at 0.32 eV is too damped) along a, none under 8 eV (a zero at 0.50 eV is too damped) along b and none under 8 eV (a zero at 0.56 eV is too damped) along c.", "Up to 8 eV, the mean ε₂ of the transitions between bands has a local peak of 24 at 0.8 eV. For light polarised along b, the ε₂ of the transitions between bands is already over 1 at 0.3 eV, the lowest energy that is looked at, so no onset is given. A clear window, in which it stays under 1 just above the plasmon, is looked for only where the plasmon lies under 5 eV.", "At 633 nm, by axis, ε is 15 + 11i along a, −3.4 + 16i along b and −3.5 + 14i along c. Depending on the polarisation, it reflects 41% along a, 55% along b and 54% along c, a contrast of 14 points.", "Between 0.5 and 5 eV, a small sphere of it in water absorbs with its most prominent peak at 3.17 eV, where its cross-section for each volume is 36 μm² per μm³ and ε is 0.20 + 6.8i for the polarisation that absorbs most. By 5 eV that cross-section has risen further, to 58. The sphere's plasmon needs ε₁ near −3.5 and a small ε₂.", "From 4.49 eV to 5.84 eV, ε₁ is negative for one polarisation and positive for another, and that is the widest of several such stretches. But to count as hyperbolic it has to be larger in size than ε₂ in both, and no such range is 0.05 eV wide. Within that stretch it comes nearest at 5.64 eV, where ε is 1.9 + 8.6i along a, −1.3 + 6.0i along b and −0.99 + 5.4i along c."]}, "run_times": {"this_property": ["r²SCAN single point with independent-particle optics (12 atoms, 192 k-points, 48-point k-mesh for the optics, 205 bands, k·p interpolation between the k-points): 2.9 min on 4 vCPUs (AMD EPYC)."]}}